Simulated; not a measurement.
{"formula": "Zn4B6O12S", "space_group": "I-43m", "property": "shifts of the vibrations at Γ with pressure", "method": {"name": "harmonic modes at Γ, from force constants by perturbation theory in r²SCAN, in cells with 2% less and more volume, with the shape and atoms relaxed", "program": "The DFT code, with our own scripts for the modes and their slopes", "known_error": "In our tests on 14 insulators without moments, half of 62 measured slopes, all under 10 cm⁻¹ per GPa, were met within 0.4, and nine in ten within 1.1."}, "notes": ["A Grüneisen parameter is −d ln ν/d ln V, and a slope is that times the frequency over the bulk modulus, both at zero pressure and 0 K.", "In our tests, two codes' Grüneisen parameters differed by up to 0.15 for lines above 170 cm⁻¹, and mostly by up to 0.4 for those from 90 to 150, and none under 90 was compared. For a line near 90 cm⁻¹ that pressure softens fast, they were −5.9 and −4.4.", "Polar modes are taken at their transverse frequencies.", "The remaining notes are on the crystal's structure and ground state.", "The gap in r²SCAN is typically 20 to 30% too narrow, by our tests."], "structure": {"cell": {"a": 7.622}, "sites": [["Zn", "8c", 0.1711, 0.1711, 0.1711], ["B", "12d", 0.25, 0.5, 0], ["O", "24g", 0.1429, 0.1429, 0.425], ["S", "2a", 0, 0, 0]], "relaxed_in": "r²SCAN", "starting_structure": "a measured one from the Crystallography Open Database"}, "values": {"highest_mode_slope_cm-1_per_GPa": 5.3, "highest_mode_gruneisen_parameter": 0.94, "least_gruneisen_parameter_of_modes_from_50_cm-1": -0.54, "modes": [{"frequency_cm-1": 144, "symmetry": "T1", "allowed_in": "neither Raman nor infrared", "gruneisen_parameter": -0.2, "slope_cm-1_per_GPa": -0.2, "kinetic_energy_and_motion": "Zn 81%, O 15%"}, {"frequency_cm-1": 146, "symmetry": "T2", "allowed_in": "Raman and infrared", "gruneisen_parameter": 0.5, "slope_cm-1_per_GPa": 0.4, "kinetic_energy_and_motion": "Zn 81%"}, {"frequency_cm-1": 186, "symmetry": "E", "allowed_in": "Raman", "gruneisen_parameter": 1.22, "slope_cm-1_per_GPa": 1.2, "kinetic_energy_and_motion": "Zn 98%"}, {"frequency_cm-1": 186, "symmetry": "T2", "allowed_in": "Raman and infrared", "gruneisen_parameter": -0.54, "slope_cm-1_per_GPa": -0.5, "kinetic_energy_and_motion": "O 68%, Zn 25%"}, {"frequency_cm-1": 217, "symmetry": "A1", "allowed_in": "Raman", "gruneisen_parameter": 2.07, "slope_cm-1_per_GPa": 2.3, "kinetic_energy_and_motion": "Zn 94%"}, {"frequency_cm-1": 275, "symmetry": "T2", "allowed_in": "Raman and infrared", "gruneisen_parameter": 0.46, "slope_cm-1_per_GPa": 0.7, "kinetic_energy_and_motion": "O 72%, Zn 19%"}, {"frequency_cm-1": 293, "symmetry": "T1", "allowed_in": "neither Raman nor infrared", "gruneisen_parameter": 0.22, "slope_cm-1_per_GPa": 0.3, "kinetic_energy_and_motion": "O 83%"}, {"frequency_cm-1": 349, "symmetry": "T2", "allowed_in": "Raman and infrared", "gruneisen_parameter": 2.6, "slope_cm-1_per_GPa": 4.7, "kinetic_energy_and_motion": "S 79%, Zn 18%"}, {"frequency_cm-1": 397, "symmetry": "A1", "allowed_in": "Raman", "gruneisen_parameter": 0.5, "slope_cm-1_per_GPa": 1.0, "kinetic_energy_and_motion": "O 96%"}, {"frequency_cm-1": 408, "symmetry": "E", "allowed_in": "Raman", "gruneisen_parameter": 0.61, "slope_cm-1_per_GPa": 1.3, "kinetic_energy_and_motion": "O 91%"}, {"frequency_cm-1": 419, "symmetry": "A2", "allowed_in": "neither Raman nor infrared", "gruneisen_parameter": 0.08, "slope_cm-1_per_GPa": 0.2, "kinetic_energy_and_motion": "O 56%, B 44%"}, {"frequency_cm-1": 451, "symmetry": "T1", "allowed_in": "neither Raman nor infrared", "gruneisen_parameter": 0.95, "slope_cm-1_per_GPa": 2.2, "kinetic_energy_and_motion": "O 75%, B 19%"}, {"frequency_cm-1": 457, "symmetry": "T2", "allowed_in": "Raman and infrared", "gruneisen_parameter": 0.97, "slope_cm-1_per_GPa": 2.3, "kinetic_energy_and_motion": "O 86%"}, {"frequency_cm-1": 635, "symmetry": "T2", "allowed_in": "Raman and infrared", "gruneisen_parameter": 1.35, "slope_cm-1_per_GPa": 4.5, "kinetic_energy_and_motion": "O 78%, B 20%"}, {"frequency_cm-1": 665, "symmetry": "T1", "allowed_in": "neither Raman nor infrared", "gruneisen_parameter": 0.48, "slope_cm-1_per_GPa": 1.6, "kinetic_energy_and_motion": "O 55%, B 44%"}, {"frequency_cm-1": 705, "symmetry": "A1", "allowed_in": "Raman", "gruneisen_parameter": 1.17, "slope_cm-1_per_GPa": 4.3, "kinetic_energy_and_motion": "O 98%"}, {"frequency_cm-1": 706, "symmetry": "T2", "allowed_in": "Raman and infrared", "gruneisen_parameter": 0.69, "slope_cm-1_per_GPa": 2.6, "kinetic_energy_and_motion": "O 69%, B 30%"}, {"frequency_cm-1": 711, "symmetry": "E", "allowed_in": "Raman", "gruneisen_parameter": 1.26, "slope_cm-1_per_GPa": 4.7, "kinetic_energy_and_motion": "O 98%"}, {"frequency_cm-1": 790, "symmetry": "T1", "allowed_in": "neither Raman nor infrared", "gruneisen_parameter": 1.05, "slope_cm-1_per_GPa": 4.3, "kinetic_energy_and_motion": "O 66%, B 34%"}, {"frequency_cm-1": 821, "symmetry": "E", "allowed_in": "Raman", "gruneisen_parameter": 0.82, "slope_cm-1_per_GPa": 3.5, "kinetic_energy_and_motion": "O 53%, B 47%"}, {"frequency_cm-1": 861, "symmetry": "A2", "allowed_in": "neither Raman nor infrared", "gruneisen_parameter": 1.73, "slope_cm-1_per_GPa": 7.8, "kinetic_energy_and_motion": "B 56%, O 44%; stretches B–O"}, {"frequency_cm-1": 882, "symmetry": "T2", "allowed_in": "Raman and infrared", "gruneisen_parameter": 1.77, "slope_cm-1_per_GPa": 8.1, "kinetic_energy_and_motion": "O 51%, B 49%; stretches B–O"}, {"frequency_cm-1": 897, "symmetry": "T1", "allowed_in": "neither Raman nor infrared", "gruneisen_parameter": 1.65, "slope_cm-1_per_GPa": 7.7, "kinetic_energy_and_motion": "O 52%, B 48%; stretches B–O"}, {"frequency_cm-1": 1013, "symmetry": "T2", "allowed_in": "Raman and infrared", "gruneisen_parameter": 0.89, "slope_cm-1_per_GPa": 4.7, "kinetic_energy_and_motion": "B 84%, O 15%; stretches B–O"}, {"frequency_cm-1": 1049, "symmetry": "T2", "allowed_in": "Raman and infrared", "gruneisen_parameter": 0.88, "slope_cm-1_per_GPa": 4.8, "kinetic_energy_and_motion": "B 81%, O 19%; stretches B–O"}, {"frequency_cm-1": 1072, "symmetry": "T1", "allowed_in": "neither Raman nor infrared", "gruneisen_parameter": 1.08, "slope_cm-1_per_GPa": 6.0, "kinetic_energy_and_motion": "O 53%, B 46%; stretches B–O"}, {"frequency_cm-1": 1077, "symmetry": "E", "allowed_in": "Raman", "gruneisen_parameter": 0.94, "slope_cm-1_per_GPa": 5.3, "kinetic_energy_and_motion": "O 56%, B 44%; stretches B–O"}], "bulk_modulus_GPa": 192}, "ground_state": {"method": "r²SCAN", "program": "dft", "energy_above_hull_meV_per_atom": 0, "magnetic_order": "none"}, "notes_on_the_results": {"notes": ["A separate calculation of its harmonic spectrum, by frozen waves, found no imaginary mode at its own wavevectors."]}, "run_times": {"this_property": ["r²SCAN relaxation in a fixed cell, 3 runs (23 atoms, 6×6×6 k-mesh): from 7 s (1 step) to 11 s (4 steps) on 16 vCPUs (AMD EPYC), summing to 27 s.", "r²SCAN DFPT Γ-point phonons with their ground state, 3 runs (23 atoms, 4×4×4 k-mesh): 29 to 38 s each on 16 vCPUs (AMD EPYC), summing to 1.7 min.", "Together these used 34 vCPU-minutes."]}}